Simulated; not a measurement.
{"formula": "Na4MnSbO6", "space_group": "P1", "property": "orbital make-up of the electronic states", "method": {"name": "r²SCAN+U (U = 1.7 eV on Mn), with Löwdin's projections of the states", "program": "our DFT code", "known_error": "In our tests on eleven compounds of Cr to Ni, VASP's U, which acts on other orbitals than our DFT code's, gave the d states 1 to 9 points more of the valence edge, in one made the lowest empty state another band's, and moved the d states' centre up by up to 0.4 eV and the anion's p down by up to 0.6 in the five where those were compared, while another choice of orbitals often changes a share by 10 to 60% of itself."}, "notes": ["Our DFT code projects the states on free atoms' orbitals, made orthogonal by Löwdin's method, and our own script averages over energy, so counts and shares are approximate.", "A shell's centre is the mean energy of the middle 80% of its filled states, over all its element's atoms, and its marks are the means around their 10% and 90% points. Its count includes its share of the bonds, so a formally empty shell has one too.", "What a shell has below the lowest energy that is counted, as in the 2s bands of N, O and F, is left out, so its count can be short.", "Energies are from the valence-band top, and states are counted down to −12 eV, or −17 for Sb 5s. A shell may have gaps between its marks, so its centre is a mean and needn't be a level. Weight in a distant band can pull a mark far out, and the centre too.", "The U lowers the filled states of the shell that it acts on and raises the empty ones, so these figures depend on its size.", "The shares of the highest filled and the lowest empty state are means over any states that are degenerate with them. Those within 0.3 eV can differ, since a flatter band nearby can outweigh that state.", "The rest of the states lies in shells that aren't named, such as most elements' outer s, or in no orbital, as between the atoms. Most metals' empty p shells aren't projected on, so their neighbours' counts and shares take in part of that weight.", "These states are calculated without spin–orbit coupling, which would split Sb 5p.", "The remaining notes are on the crystal's structure and ground state.", "In our tests on oxides, the gap in r²SCAN with a U missed measured ones by 0.5 eV on average, and was about as often too wide as too narrow.", "r²SCAN+U can choose the wrong magnetic order, or give one to a crystal that really has none."], "caution": "The crystal's structure or ground state is in some doubt; see the notes after the results.", "structure": {"cell": {"a": 5.379, "b": 5.383, "c": 5.673, "alpha": 71.73, "beta": 80.33, "gamma": 61.81}, "sites": [["Na", "1a", 0, 0, 0], ["Na", "1a", 0.0079, 0.4928, 0.4991], ["Na", "1a", 0.3116, 0.8399, 0.5039], ["Na", "1a", 0.6786, 0.1569, 0.4914], ["Mn", "1a", 0.3388, 0.3355, 0.9994], ["Sb", "1a", 0.6709, 0.6727, 0.9985], ["O", "1a", -0.0001, 0.3085, 0.1943], ["O", "1a", 0.3745, 0.5546, 0.2025], ["O", "1a", 0.3755, 0.0673, 0.8034], ["O", "1a", 0.6253, 0.444, 0.7968], ["O", "1a", 0.649, 0.8948, 0.2243], ["O", "1a", 0.9732, 0.729, 0.7734]], "relaxed_in": "r²SCAN+U (U = 1.7 eV on Mn)", "starting_structure": "a guess, made by putting other elements into another crystal's structure, and relaxing or resizing it with learned potentials"}, "values": {"filled_shells": {"Mn 3d": {"electrons_per_atom": 4.9, "centre_eV": -3.74, "lower_mark_eV": -5.6, "upper_mark_eV": -1.2}, "Sb 5s": {"electrons_per_atom": 0.7, "centre_eV": -8.43, "lower_mark_eV": -8.6, "upper_mark_eV": -7.7}, "Sb 5p": {"electrons_per_atom": 1.1, "centre_eV": -5.19, "lower_mark_eV": -5.8, "upper_mark_eV": -3.5}, "O 2p": {"electrons_per_atom": 5.2, "centre_eV": -3.02, "lower_mark_eV": -5.5, "upper_mark_eV": -1.7}}, "shares_within_0.3_eV_of_the_valence_band_top_percent": {"O 2p": 62, "Mn 3d": 34, "Sb 5p": 1, "the rest": 4}, "shares_within_0.3_eV_of_the_conduction_band_bottom_percent": {"Mn 3d": 51, "O 2p": 42, "Sb 5p": 1, "the rest": 6}, "shares_of_the_highest_filled_state_percent": {"O 2p": 64, "Mn 3d": 33, "the rest": 3}, "shares_of_the_lowest_empty_state_percent": {"Mn 3d": 52, "O 2p": 38, "Sb 5p": 2, "the rest": 8}, "other_spins_edge_below_the_valence_band_top_eV": 1.48, "other_spins_edge_above_the_conduction_band_bottom_eV": 0.92, "top_and_bottom_have_opposite_spins": false}, "ground_state": {"method": "r²SCAN+U", "program": "our DFT code", "energy_above_hull_meV_per_atom": 6, "magnetic_order": "ferromagnetic", "kind_of_order_is_decided_in_this_method": false}, "notes_on_the_results": {"notes": ["The remaining notes are on the crystal's structure and ground state.", "The magnetic order is undecided, since the lowest states are too close to rank with confidence.", "The gap depends on the order: in r²SCAN+U and on the same k-points, another state, with opposed spins and no net moment, has a gap that is 0.18 eV wider.", "The electrons with a U may settle in several states, and this is the lowest that a search found in this cell."]}, "run_times": {"this_property": ["Our DFT code, r²SCAN+U single point with density of states (12 atoms, 180 k-points, 1,584-point k-mesh for the density of states, spin-polarised): 4.6 min on 16 vCPUs (Intel Xeon)."]}}